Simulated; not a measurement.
{"formula": "C12H8Ag3N3O7", "space_group": "P-1", "property": "relaxed structure and formation energy", "method": {"name": "r²SCAN+rVV10", "program": "dft", "known_error": "On molecular and organic crystals with hydrogen in our tests, none with a Hubbard U, it put 14 formation energies 0.1 eV per atom below their measured enthalpies, and made volumes 5% too small, on average. Its competing phases and elements may have used any of our builds. Put on one zero, their energies agreed within 0.13 meV per atom in nine of ten, but about one magnetic run in fifty ended in another state."}, "notes": ["The hull is built from a list of measured and predicted phases of these elements, in the same method. Most of those were relaxed by a learned potential and then loosely by DFT, which in a few left the potential's cell as it was.", "In our tests the cohesive energies of 22 transition metals missed by 0.4 eV per atom on average, and a compound carries its elements' errors in proportion.", "The formation energy leaves out zero-point energy, which matters with so much hydrogen.", "An organic compound can lie far above the hull and still keep, since its bonds change only over high barriers.", "The groups are judged by their atoms' distances, and leave out bonds to metals.", "A label such as Ag1 counts that element's sites, in the structure's order.", "The formation energy is relative to fcc Ag, graphite, O₂ molecules, N₂ molecules and H₂ molecules.", "Our list of phases has no other structure of this formula, so none was compared.", "r²SCAN+rVV10 puts Cu's and Ag's filled d levels too high, so such a compound's gap is typically 0.6 to 1.1 eV too narrow, and can close."], "values": {"formation_energy_eV_per_atom": -0.25, "energy_above_hull_meV_per_atom": 361, "cohesive_energy_eV_per_atom": 4.95, "band_gap_eV": 2.0, "gap_is_direct": false, "least_direct_gap_eV": 2.03, "density_g_per_cm3": 2.92, "volume_Å3_per_atom": 10.84, "magnetic_order": "none", "covalent_groups_of_non_metals_per_formula_unit": {"C6H4NO2": 2, "NO3": 1}, "dimensions_of_bonding": 2, "is_polar": false, "nearest_neighbours_Å": {"C–H": 1.08, "O–N": 1.25, "C–O": 1.26, "C–N": 1.34, "C–C": 1.38, "Ag–O": 2.14}, "neighbours": {"Ag1": "4 O (2 at 2.15 to 2.17 and 2 at 2.71 to 2.74 Å, the nearest two 174° apart) and 3 Ag (1 at 2.89, 1 at 2.90 and 1 at 2.96 Å) [AgO₄, all to one side, with angles of 47 to 174°; 2 more O at 3.14 to 3.21 Å]", "Ag2": "4 O (1 at 2.16 and 3 at 2.63 to 2.83 Å), 1 N at 2.19 Å and 2 Ag at 2.89 and 3.01 Å [1 more O at 3.06 Å]", "Ag3": "2 O at 2.14 and 2.66 Å, 1 N at 2.16 Å and 2 Ag at 2.96 and 3.01 Å [AgO₂N, flat, with angles of 85, 95 and 177°; 2 more O at 3.10 to 3.17 Å]", "C1, C8, C10 and C11": "1 H at 1.08 Å, 1 N at 1.34 Å and 1 C at 1.38 to 1.39 Å (N–C–C 122 to 123°)", "C2 and C9": "3 C at 1.39 to 1.51 Å", "C3 and C6": "2 O at 1.26 Å (128° apart) and 1 C at 1.50 to 1.51 Å", "C4, C5, C7 and C12": "1 H at 1.08 Å and 2 C at 1.38 to 1.39 Å (C–C–C 119 to 120°)", "O1, O2, O4 and O5": "1 C at 1.26 Å and 1 Ag at 2.14 to 2.17 Å (C–O–Ag 116 to 133°)", "O3, O6 and O7": "1 N at 1.25 to 1.26 Å and 2 Ag at 2.63 to 2.83 Å", "N1 and N3": "2 C at 1.34 Å (118 to 119° apart) and 1 Ag at 2.16 to 2.19 Å", "N2": "3 O (1 at 1.25 and 2 at 1.26 Å)", "H1, H2, H3, H4, H5, H6, H7 and H8": "1 C at 1.08 Å"}, "shortest_distances_of_other_pairs_Å": {"Ag–C": 2.95}, "lowest_mixture_of_other_formulas": [{"formula": "NH4HCO3", "space_group": "Pccn", "share_of_atoms": 0.379, "formation_energy_eV_per_atom": -0.965, "structure_is_from": "the Materials Project"}, {"formula": "C", "share_of_atoms": 0.25}, {"formula": "C3H3O3N3", "space_group": "C2/c", "share_of_atoms": 0.212, "formation_energy_eV_per_atom": -0.711, "structure_is_from": "the Materials Project"}, {"formula": "Ag", "share_of_atoms": 0.091}, {"formula": "CO2", "space_group": "Pa-3", "share_of_atoms": 0.068, "formation_energy_eV_per_atom": -1.384, "structure_is_from": "the Materials Project"}], "energy_above_that_mixture_meV_per_atom": 361}, "structure": {"cell": {"a": 7.91, "b": 10.168, "c": 10.408, "alpha": 64.44, "beta": 71.38, "gamma": 82.15}, "sites": [["Ag", "2i", 0.0117, 0.369, 0.4746], ["Ag", "2i", 0.2504, 0.1224, 0.5019], ["Ag", "2i", 0.3616, 0.3882, 0.5131], ["C", "2i", -0.0022, 0.0793, 0.2023], ["C", "2i", 0.0288, 0.8161, 0.0455], ["C", "2i", 0.0466, 0.2678, 0.7893], ["C", "2i", 0.0699, 0.1615, 0.0513], ["C", "2i", 0.1963, 0.8801, 0.986], ["C", "2i", 0.2285, 0.3609, 0.1887], ["C", "2i", 0.2414, 0.5356, 0.923], ["C", "2i", 0.2592, 0.9625, 0.8339], ["C", "2i", 0.3099, 0.4169, 0.0226], ["C", "2i", 0.33, 0.5847, 0.7723], ["C", "2i", 0.457, 0.5953, 0.1861], ["C", "2i", 0.462, 0.3502, 0.9657], ["O", "2i", 0.0569, 0.7152, 0.2866], ["O", "2i", 0.1023, 0.4339, 0.2357], ["O", "2i", 0.14, 0.8752, 0.4901], ["O", "2i", 0.2064, 0.3088, 0.7425], ["O", "2i", 0.2982, 0.2469, 0.2647], ["O", "2i", 0.3315, 0.7207, 0.4303], ["O", "2i", 0.4235, 0.9072, 0.4407], ["N", "2i", 0.1642, 0.9828, 0.7409], ["N", "2i", 0.2982, 0.8351, 0.4526], ["N", "2i", 0.4793, 0.5221, 0.7178], ["H", "2i", 0.0704, 0.0601, 0.2812], ["H", "2i", 0.1223, 0.5904, 0.9618], ["H", "2i", 0.2029, 0.2058, 1.0079], ["H", "2i", 0.274, 0.8692, 0.0588], ["H", "2i", 0.2795, 0.6775, 0.6931], ["H", "2i", 0.3364, 0.6434, 0.2335], ["H", "2i", 0.388, 1.0159, 0.7829], ["H", "2i", 0.4828, 0.7421, 0.9583]], "relaxed_in": "r²SCAN+rVV10", "before_relaxation": {"source": "a measured one from the Crystallography Open Database", "space_group": "P-1", "cell": {"a": 8.169, "b": 10.448, "c": 10.811, "alpha": 62.26, "beta": 69.16, "gamma": 80.82}, "sites": [["Ag", "2i", 0.0194, 0.3619, 0.4789], ["Ag", "2i", 0.2414, 0.1021, 0.5044], ["Ag", "2i", 0.3741, 0.382, 0.5065], ["C", "2i", 0.0069, 0.0895, 0.1909], ["C", "2i", 0.0205, 0.8125, 0.0502], ["C", "2i", 0.0545, 0.2684, 0.7837], ["C", "2i", 0.0772, 0.1675, 0.0392], ["C", "2i", 0.1857, 0.8753, 0.9825], ["C", "2i", 0.2354, 0.3524, 0.1972], ["C", "2i", 0.2465, 0.5297, 0.935], ["C", "2i", 0.2484, 0.9525, 0.8303], ["C", "2i", 0.3145, 0.4103, 0.0313], ["C", "2i", 0.3312, 0.5807, 0.784], ["C", "2i", 0.4602, 0.5975, 0.1809], ["C", "2i", 0.4622, 0.3458, 0.9709], ["O", "2i", 0.0484, 0.7098, 0.2869], ["O", "2i", 0.112, 0.4223, 0.2446], ["O", "2i", 0.1456, 0.8817, 0.4737], ["O", "2i", 0.2135, 0.3027, 0.7326], ["O", "2i", 0.3049, 0.2398, 0.2707], ["O", "2i", 0.3129, 0.7067, 0.4446], ["O", "2i", 0.4207, 0.8806, 0.4499], ["N", "2i", 0.1536, 0.9713, 0.7433], ["N", "2i", 0.2935, 0.8235, 0.4549], ["N", "2i", 0.4768, 0.5209, 0.7256], ["H", "2i", 0.0745, 0.0785, 0.2508], ["H", "2i", 0.1439, 0.5756, 0.9717], ["H", "2i", 0.1919, 0.2073, 0.9965], ["H", "2i", 0.2557, 0.8655, 0.0402], ["H", "2i", 0.2836, 0.662, 0.7189], ["H", "2i", 0.3596, 0.6434, 0.2204], ["H", "2i", 0.3625, 0.9938, 0.7854], ["H", "2i", 0.4897, 0.7374, 0.9662]]}}, "measured": ["Measured at 173 K: a = 8.169 Å, b = 10.448 Å, c = 10.811 Å, α = 62.26°, β = 69.16° and γ = 80.82° (Liu et al., New Journal of Chemistry, 2005; COD 7050068). The relaxed volume is 6.2% smaller. In the measured cell, the relaxed fractional coordinates put every atom but H within 0.25 Å of its measured place, and every H within 0.33 Å. A measured place of H is often rough, above all where it was found with X-rays, which hardly see H and put it too near the atom that it is bonded to."], "notes_on_the_results": {"notes": ["DFT reaches this structure both by itself and after a learned potential has taken the relaxation's first steps. No distortion of lower symmetry was looked for, except any that an order of spins or orbitals brings, so the crystal may be unstable against one.", "Its volume ends 6% smaller than in the measured structure from which it began. The calculation leaves out thermal and zero-point expansion.", "Through its 4 O, Ag1 shares an edge with 1 N, and corners with 2 Ag (Ag–O–Ag 138 to 170°). Through its 4 O, Ag2 shares edges with 1 Ag and 1 N, and corners with 1 Ag (Ag–O–Ag 170°) and 1 N. Through its 2 O, Ag3 shares corners with 1 Ag (Ag–O–Ag 138°) and 1 N. Through its 3 O, N2 shares edges with 2 Ag, and corners with 2 Ag. That count leaves out C.", "The strongest bonds, judged by their lengths, form layers, and the shortest contact between those is O–H at 2.35 Å. Between atoms other than H it is Ag–O at 2.71 Å.", "No moments survive from a start with parallel spins.", "The band gap is indirect, from the zone-boundary point k = (0, 0.5, 0.5) to the zone-boundary point k = (0.5, 0.5, 0.5). The least direct gap lies at the zone-boundary point k = (0.5, 0.5, 0.5). Here k is in the reciprocal axes of the conventional cell."]}, "run_times": {"relaxation_and_ground_state": ["The learned potential PET-MAD, first guess at the structure, which DFT may not use (66 atoms): 46 s on 4 vCPUs (AMD EPYC).", "r²SCAN+rVV10 single point, 2 runs (66 atoms, 18 k-points, spin-polarised): 24 to 26 s each on 16 vCPUs (AMD EPYC).", "r²SCAN+rVV10 relaxation, 5 runs (66 atoms): from 17 s (18 k-points, 2 steps) to 46 s (18 k-points, 12 steps) on 16 vCPUs (AMD EPYC), summing to 2.4 min.", "r²SCAN+rVV10 single point with band energies, 3 runs (66 atoms, 18 k-points): from 19 s (bands at 15 k-points) to 53 s (bands at 65 k-points) on 16 vCPUs (AMD EPYC), summing to 94 s.", "Together these used 80 vCPU-minutes."]}}